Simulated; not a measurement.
{"formula": "LaTiSn3", "space_group": "P6_3/mmc", "property": "Bader charges", "method": {"name": "r²SCAN, with Bader's analysis of the density", "program": "our DFT code", "known_error": "In our tests on over 100 crystals, our DFT code's and VASP's mean charges of an element differed by 0.01 e in the median, and by about 0.3 e at most, in perchlorates, where our DFT code's match a calculation with all the electrons."}, "notes": ["A Bader charge is not an oxidation state: in a salt it's usually smaller, and in an alloy it also counts how the atoms share the space.", "Our own script averages the atoms' charges, and gives any maximum of the density on a bond between two like atoms of a non-metal or metalloid to those atoms.", "Electrons between the atoms, as in an electride, count as an atom's unless the density has a maximum there.", "The values leave out spin–orbit coupling."], "structure": {"cell": {"a": 6.905, "c": 6.2}, "sites": [["La", "2c", "1/3", "2/3", 0.25], ["Ti", "2a", 0, 0, 0], ["Sn", "6h", 0.808, 0.616, 0.25]], "relaxed_in": "r²SCAN", "starting_structure": "a calculated one from the Alexandria database"}, "values": {"mean_charges_e": {"La": 1.47, "Ti": 1.07, "Sn": -0.85}, "mean_basin_volumes_Å3": {"La": 24.3, "Ti": 12.5, "Sn": 30.4}}, "ground_state": {"method": "r²SCAN", "program": "our DFT code", "energy_above_hull_meV_per_atom": 0, "magnetic_order": "none"}, "run_times": {"this_property": ["Our DFT code, r²SCAN single point with Bader charges (10 atoms, 392 k-points): 31 s on 4 vCPUs (AMD EPYC)."]}}